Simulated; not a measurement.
{"formula": "Cs2KMnF6", "space_group": "I4/mmm", "property": "effective masses", "method": {"name": "r²SCAN+U without spin–orbit coupling or phonons, as the bare bands' conductivity masses, averaged over each edge's carriers at 300 K", "program": "The DFT code and BoltzTraP2 26.3.1"}, "notes": ["A carrier's mass is the harmonic mean over directions.", "The distance to the next band is the least at one k-point, among the states within 0.1 eV of the edge.", "A density-of-states mass is that of one band with both spins which would hold as many carriers.", "The moments are held in their order, which a real crystal may have lost at 300 K. Another order, even of nearly the same energy, can halve or double a heavy mass.", "Values are capped at 50 mₑ. A heavier mass is only rough, and the interpolation's noise can make it far too light.", "These masses can depend strongly on the U, and with the same U two codes differed by a quarter in one of our tests. Real carriers in such a crystal may hop as small polarons, which are left out.", "Coordinates of k are in the reciprocal axes of the conventional cell.", "The remaining notes are on the crystal's structure and ground state.", "In our tests on five chlorides and bromides, the gap in r²SCAN with a U was up to 1.5 eV too narrow. We have tested no fluoride, whose gap may be several eV too narrow.", "r²SCAN+U can choose the wrong magnetic order, or give one to a crystal that really has none.", "With a U, an order of the d orbitals can distort a crystal far more than it really does."], "caution": "Some of these results are doubtful; see the notes after them.", "structure": {"cell": {"a": 6.293, "c": 9.332}, "sites": [["Cs", "4d", 0, 0.5, 0.25], ["K", "2a", 0, 0, 0], ["Mn", "2b", 0, 0, 0.5], ["F", "4e", 0, 0, 0.2743], ["F", "8h", 0.2893, 0.2893, 0]], "relaxed_in": "r²SCAN+U (U = 1.7 eV on Mn)", "starting_structure": "a calculated one from the Materials Project"}, "values": {"electron_mass_mₑ": 6.0, "electron_masses_by_direction_mₑ": {"in the ab plane": 4.0, "along c": "over 50"}, "electron_density_of_states_mass_mₑ": 6.1, "effective_density_of_conduction_states_at_300_K_per_cm3": 3.8e+20, "conduction_bottom_at": "zone-boundary point k = (0.5, 0.5, 0)", "distance_to_the_next_conduction_band_of_its_spin_eV": 3.58, "distance_to_the_conduction_bottom_of_the_other_spin_eV": 2.06, "hole_mass_mₑ": 6.6, "hole_masses_by_direction_mₑ": {"in the ab plane": "over 50", "along c": 2.4}, "hole_density_of_states_mass_mₑ": 11, "effective_density_of_valence_states_at_300_K_per_cm3": 9.3e+20, "valence_top_at": "zone-boundary point k = (0.5, 0, 0.5)", "distance_to_the_next_valence_band_of_its_spin_eV": 1.67, "distance_to_the_valence_top_of_the_other_spin_eV": 2.1}, "ground_state": {"method": "r²SCAN+U", "program": "dft", "energy_above_hull_meV_per_atom": 0, "magnetic_order": "ferromagnetic", "kind_of_order_is_decided_in_this_method": false}, "notes_on_the_results": {"notes": ["Electrons, whose edge lies at the zone-boundary point k = (0.5, 0.5, 0): 4.02 mₑ in the ab plane and 12000 along c, with a harmonic mean of 6.03. Their density-of-states mass, that of one band with both spins which would hold as many carriers as all their valleys do, is 6.11 mₑ. At the edge's own wavevector, the next band of its spin lies 5.27 eV higher. Among the states within 0.1 eV of the edge, that vertical distance falls to about 3.58 eV. The other spin's edge lies about 2.06 eV higher.", "Holes, whose edge lies at the zone-boundary point k = (0.5, 0, 0.5): 52 mₑ in the ab plane and 2.40 along c, with a harmonic mean of 6.60. Their density-of-states mass, that of one band with both spins which would hold as many carriers as all their valleys do, is 11.1 mₑ. At the edge's own wavevector, the next band of its spin lies 1.80 eV lower. Among the states within 0.1 eV of the edge, that vertical distance falls to about 1.67 eV. The other spin's edge lies about 2.10 eV lower.", "The gap of these bands, 1.74 eV, is well under HSE06's, 3.58, but HSE06 can overstate the gaps of such compounds, so either may be the nearer.", "The remaining notes are on the crystal's structure and ground state.", "The crystal's relaxation began in space group Fm-3m with 10 atoms in the primitive cell, and didn't keep that symmetry.", "The magnetic order is undecided, since the lowest states are too close to rank with confidence."], "on_the_method": {"known_error": "We have no test on magnets or on bands as narrow as its electrons' and holes', whose masses depend strongly on the functional and the U, and whose real carriers often hop as small polarons."}}, "run_times": {"this_property": ["r²SCAN+U single point with band energies, 4 runs (10 atoms, 6×6×6 k-mesh, spin-polarised): from 11 s (bands at 40 k-points) to 21 s (bands at 320 k-points) on 16 vCPUs (AMD EPYC), summing to 65 s.", "BoltzTraP2, band interpolation and Boltzmann transport (10 atoms, 2 bands, 233 irreducible k-points): 4 s on 4 vCPUs (AMD EPYC).", "Together these used 18 vCPU-minutes."]}}